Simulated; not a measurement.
{"formula": "C14H19NO", "space_group": "P2_1", "property": "band gap", "method": {"name": "HSE06, without phonons or spin–orbit coupling, but for the values that name the coupling", "program": "dft", "known_error": "In our tests on crystals of molecules or rare-gas atoms, HSE06's gap was 2 to 4.6 eV narrower than our G₀W₀'s and 3.8 narrower than one measured band gap, though 0.3 above one edge of absorption."}, "notes": ["Coordinates of k are in the reciprocal axes of the conventional cell."], "values": {"band_gap_eV": 4.92, "gap_type": "indirect", "valence_top_at": "zone-boundary point k = (0.5, 0, 0)", "conduction_bottom_at": "Γ", "least_direct_gap_eV": 4.98, "least_direct_gap_at": "zone-boundary point k = (0.5, 0, 0)", "band_gap_with_spin_orbit_eV": 4.92}, "structure": {"cell": {"a": 4.914, "b": 11.476, "c": 10.573, "beta": 102.87}, "sites": [["C", "2a", -0.0061, -0.002, 0.1972], ["C", "2a", 0.0257, 0.6139, 0.2515], ["C", "2a", 0.0552, 0.5856, 0.7176], ["C", "2a", 0.119, 0.5902, 0.0239], ["C", "2a", 0.1122, 0.0833, 0.4072], ["C", "2a", 0.1778, 0.4889, 0.9389], ["C", "2a", 0.2118, 0.7542, 0.8709], ["C", "2a", 0.1972, 0.5598, 0.1666], ["C", "2a", 0.2768, 0.6776, 0.7611], ["C", "2a", 0.282, 0.7016, 0.0066], ["C", "2a", 0.3196, 0.7557, 0.6507], ["C", "2a", 0.3202, 0, 0.4425], ["C", "2a", 0.3611, 0.9198, 0.35], ["C", "2a", 0.409, 0.3316, 0.6218], ["H", "2a", 0.0094, 0.2794, 0.1554], ["H", "2a", -0.0095, 0.7064, 0.2287], ["H", "2a", 0.1048, 0.1106, 1.0012], ["H", "2a", 0.0825, 0.1474, 0.4779], ["H", "2a", 0.1395, 0.8128, 0.6171], ["H", "2a", 0.1263, 0.6023, 0.3534], ["H", "2a", 0.1265, 0.4063, 0.9793], ["H", "2a", 0.1788, 0.0711, 0.768], ["H", "2a", 0.2494, 0.7678, 0.0763], ["H", "2a", 0.3323, 0.8349, 0.874], ["H", "2a", 0.2568, 0.3494, 0.6805], ["H", "2a", 0.3014, 0.334, 0.5199], ["H", "2a", 0.3542, 0.7053, 0.5682], ["H", "2a", 0.4011, 0.4867, 0.9395], ["H", "2a", 0.4752, 0.6322, 0.8001], ["H", "2a", 0.4478, 0.9974, 0.5405], ["H", "2a", 0.4996, 0.8121, 0.6843], ["H", "2a", 0.505, 0.6798, 0.0321], ["H", "2a", 0.4893, 0.2437, 0.6461], ["O", "2a", 0.3947, 0.4962, 0.21], ["N", "2a", 0.1974, 0.9189, 0.2302]], "relaxed_in": "r²SCAN+rVV10", "starting_structure": "a measured one from the Crystallography Open Database"}, "ground_state": {"method": "r²SCAN+rVV10", "program": "dft", "energy_above_hull_meV_per_atom": 115, "band_gap_eV": 3.97, "magnetic_order": "none"}, "notes_on_the_results": {"notes": ["Spin–orbit coupling doesn't change the gap in r²SCAN on this structure, and so is taken not to change HSE06's.", "The remaining notes are on the crystal's structure and ground state.", "Its volume ends 5% smaller than in the measured structure from which it began. The calculation leaves out thermal and zero-point expansion."]}, "run_times": {"this_property": ["HSE06 single point with band energies (70 atoms, 12 k-points, bands at 7 k-points): 50 s on 16 vCPUs (Intel Xeon).", "r²SCAN single point, 2 runs (70 atoms): 17 s (20 k-points) and 30 s (72 k-points) on 16 vCPUs (Intel Xeon).", "r²SCAN single point with band energies, 2 runs (70 atoms, 20 k-points): 9 s (bands at 11 k-points) and 17 s (bands at 57 k-points) on 16 vCPUs (AMD EPYC).", "r²SCAN+SOC single point with band energies (70 atoms, 20 k-points, with a search for the band edges over many further k-points): 84 s on 16 vCPUs (AMD EPYC).", "Together these used 55 vCPU-minutes.", "Of these, the runs added for a study of the band edges with spin–orbit coupling (methods run: r²SCAN, r²SCAN+SOC) used 42 vCPU-minutes.", "A calculation may also rest on runs that weren't added for it."]}}